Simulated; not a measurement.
{"formula": "LiNi6Si6", "space_group": "P6/mmm", "property": "relaxed structure and formation energy", "method": {"name": "r²SCAN", "program": "dft", "known_error": "On alloys and other crystals with few anions or none in our tests, it missed measured formation enthalpies by 0.05 eV per atom and volumes by 1.5% on average. Its competing phases and elements may have used any of our builds. Put on one zero, their energies agreed within 0.13 meV per atom in nine of ten, but about one magnetic run in fifty ended in another state."}, "notes": ["A learned potential took the relaxation's first steps, and DFT finished it. No distortion of lower symmetry was looked for, except any that an order of spins or orbitals brings, so the crystal may be unstable against one.", "The hull is built from a list of measured and predicted phases of these elements, in the same method. Most of those were relaxed by a learned potential and then loosely by DFT, which in a few left the potential's cell as it was.", "In our tests the cohesive energies of 22 transition metals missed by 0.4 eV per atom on average, and a compound carries its elements' errors in proportion.", "The states at the Fermi level are averaged over about 0.1 eV.", "A label such as Li1 counts that element's sites, in the structure's order.", "The formation energy is relative to bcc Li, ferromagnetic fcc Ni and diamond Si.", "Our list of phases has no other structure of this formula, so none was compared."], "structure": {"cell": {"a": 8.374, "c": 7.529}, "sites": [["Li", "1a", 0, 0, 0], ["Li", "2d", "1/3", "2/3", 0.5], ["Ni", "6i", 0.5, 0, 0.2449], ["Ni", "12o", 0.1668, 0.3336, 0.252], ["Si", "2e", 0, 0, 0.3435], ["Si", "4h", "1/3", "2/3", 0.1568], ["Si", "6j", 0.3305, 0, 0], ["Si", "6k", 0.3367, 0, 0.5]], "relaxed_in": "r²SCAN", "before_relaxation": {"source": "a measured one from the Crystallography Open Database", "space_group": "P6/mmm", "cell": {"a": 8.461, "c": 7.566}, "sites": [["Li", "1a", 0, 0, 0], ["Li", "2d", "1/3", "2/3", 0.5], ["Ni", "6i", 0.5, 0, 0.2454], ["Ni", "12o", 0.1623, 0.3246, 0.2515], ["Si", "2e", 0, 0, 0.345], ["Si", "4h", "1/3", "2/3", 0.159], ["Si", "6j", 0.326, 0, 0], ["Si", "6k", 0.331, 0, 0.5]]}}, "values": {"formation_energy_eV_per_atom": -0.463, "energy_above_hull_meV_per_atom": 8, "cohesive_energy_eV_per_atom": 4.89, "band_gap_eV": 0.0, "states_at_fermi_level_per_eV_per_atom": 0.22, "unenhanced_sommerfeld_coefficient_mJ_per_K2_per_mol_of_atoms": 0.52, "density_g_per_cm3": 5.75, "volume_Å3_per_atom": 11.72, "magnetic_order": "none", "dimensions_of_bonding": 3, "is_polar": false, "nearest_neighbours_Å": {"Ni–Si": 2.33, "Si–Si": 2.36, "Li–Si": 2.58}, "neighbours": {"Li1": "8 Si (2 at 2.59 and 6 at 2.77 Å)", "Li2": "8 Si (2 at 2.58 and 6 at 2.78 Å) and 12 Ni (6 at 3.05 and 6 at 3.09 Å)", "Ni1": "6 Si (2 at 2.33, 2 at 2.36 and 2 at 2.51 Å) and 4 Ni at 2.42 Å", "Ni2": "6 Si (2 at 2.34, 2 at 2.35 and 2 at 2.52 Å), 4 Ni at 2.42 Å and 2 Li at 3.05 and 3.07 Å", "Si1 and Si2": "1 Si at 2.36 Å, 6 Ni at 2.51 to 2.52 Å and 1 Li at 2.58 to 2.59 Å", "Si3": "6 Ni (2 at 2.33 and 4 at 2.35 Å), 3 Si (2 at 2.77 and 1 at 2.84 Å) and 1 Li at 2.77 Å", "Si4": "6 Ni (4 at 2.34 and 2 at 2.36 Å), 1 Si at 2.74 Å and 2 Li at 2.78 Å"}, "lowest_mixture_of_other_formulas": [{"formula": "NiSi", "space_group": "Pnma", "share_of_atoms": 0.615, "formation_energy_eV_per_atom": -0.475, "structure_is_from": "the Materials Project"}, {"formula": "LiNi2Si2", "space_group": "P-3m1", "share_of_atoms": 0.385, "formation_energy_eV_per_atom": -0.464, "structure_is_from": "our own calculations"}], "energy_above_that_mixture_meV_per_atom": 8}, "measured": ["Measured at an unlisted temperature: a = 8.461 Å and c = 7.566 Å (Buchholz and Schuster, Zeitschrift für anorganische und allgemeine Chemie 482, 40, 1981; COD 1535631). The relaxed volume is 2.5% smaller. In the measured cell, the relaxed fractional coordinates put every atom within 0.07 Å of its measured place.", "Measured: density 5.5 g/cm³.", "Measured: volume 12.03 Å³/atom (diffraction)."], "notes_on_the_results": {"notes": ["The relaxed crystal is itself among the listed phases, one from the Materials Project, and the Materials Project or the COD lists a sample in its space group.", "No lower state came from starting with parallel spins."]}, "run_times": {"relaxation_and_ground_state": ["The learned potential PET-OMat, first guess at the structure, which DFT may not use (39 atoms): 13 s on 4 vCPUs (AMD EPYC).", "r²SCAN single point (39 atoms, 3×3×3 k-mesh, spin-polarised): 48 s on 4 vCPUs (Intel Xeon).", "r²SCAN single point, 4 runs (39 atoms): from 7 s (5×5×5 k-mesh, light settings) to 14 s (5×5×5 k-mesh, spin-polarised, light settings) on 16 vCPUs (AMD EPYC), summing to 45 s.", "r²SCAN relaxation, 2 runs (39 atoms): 16 s (5×5×5 k-mesh, 6 steps) and 19 s (252 k-points, 4 steps) on 16 vCPUs (AMD EPYC).", "r²SCAN single point with band energies (39 atoms, 150 k-points, bands at 68 k-points): 24 s on 16 vCPUs (AMD EPYC).", "Together these used 32 vCPU-minutes."]}}